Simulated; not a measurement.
{"title": "HCl splitting its H–Cl bond, from starts over Mo and S, on a free monolayer of MoS₂, with one top S in 16 missing", "sort": "an etchant's dissociation", "process": "chemical etching, by neutral molecules or atoms in a vacuum, with no ions, light or solvent", "equation": "the surface + HCl(g) → Cl (on 1 Mo) + H (on 2 Mo)", "notation": "A star marks an atom that is bound to the rest of the solid, a dot a dangling bond, and (g) one molecule or atom in the gas.", "surface": "a free monolayer of MoS₂, with one top S in 16 missing.", "molecules": ["HCl, hydrogen chloride"], "series": [{"series": "A molecule parts over two of the surface's atoms (the proton's relay: none; the surface: a free monolayer of MoS₂, with one top S in 16 missing; the atoms to which its halves are drawn: Mo and S)", "what_changes": "the etchant", "here": "HCl"}, {"series": "A molecule parts over two of the surface's atoms (the etchant: HCl; the proton's relay: none; the atoms to which its halves are drawn: a cation and S)", "what_changes": "the surface and its site", "here": "a free monolayer of MoS₂, with one top S in 16 missing; Mo and S"}], "method": {"slab": "The sheet has the bulk crystal's lattice, and one atom is held so that it can't drift. For this record DFT relaxed all but the 1 held atoms of the slab's 47 (Mo₁₆S₃₁), in a periodic cell of 12.69 by 12.69 Å at 120° (1.40 nm²) that is 20 Å high.", "dft": "Plane-wave PAW DFT, with a cutoff of 510 eV (around which the plane waves fade out), a 2×2 mesh of k-points shifted from Γ by 0.5 and 0.5 of a step, Gaussian smearing of 0.01 eV and a dipole correction. Each gas is one molecule in a box, at the same cutoff. Structures were converged on r²SCAN+rVV10's own forces, to 0.03 eV/Å unless a doubt says otherwise, by our optimiser, in which a learned potential only chooses the next point. Each energy is then a single point with a search for lower electronic states, magnetic ones included. The values in HSE06-D3(BJ), rev-vdW-DF2 and RPBE are such single points on r²SCAN+rVV10's structures, and not those methods' own minima or saddles. RPBE has no dispersion term, so can put a state that dispersion binds, as it does a large adsorbed molecule, far too high.", "search": "Paths were searched with the potential PET-MAD (PET-MAD-S 1.6, learned from r²SCAN without spin), with D3(BJ) added. From 11 choices of reacting atoms it relaxed 105 poses with the bonds half made, tried to climb from 12 of them to saddles, and drove the bonds from 10 other starts, and found 21 paths, repeats included. The choices were of these sorts: over two bonded atoms; over two atoms that aren't bonded. 7 of the lowest paths were then tried in DFT. The record gives one that runs downhill from the gas if there is one, and otherwise the lowest, preferring those without side reactions. Each saddle has a negative curvature in DFT, and was followed down on both sides. A lower path, or another reaction altogether, may exist. Any barrier between the gas and the path's start wasn't searched for in DFT. Beside those counts, a second search from 27 new starts, with another learned potential, offered DFT two further paths.", "zero_point_terms": "They are harmonic, from the vibrations of 11 atoms at and around the reacting bonds, with all the others held.", "warnings": "The optimiser's points go through the program's interface for dynamics, which can warn of a trajectory's energy whenever the search jumps to an unrelated structure. A real change of electronic state at a given structure shows against its single point, and is then listed as a doubt."}, "known_errors": ["This sort of step hasn't been checked against measurements. Where 17 saddles from the same search were set against experiments, mostly for small molecules on silicon and metals, r²SCAN+rVV10's energy from the gas was off by 0.38 eV on average (70% of their mean size), and too low in 16.", "In a random 44 steps with a whole barrier, a harder search from another seed moved that by a mean 0.04 eV (3%), and lowered no highest saddle by over 0.05 eV, but in two it found only a barrier 0.3 or 0.5 eV (5 or 48%) higher. Of eight with a partial or stray path, it lowered one by 1.05 eV (75% of those barriers' mean). Of 11 with no barrier, it gave a saddle in one. ", "Energies are electronic ones, extrapolated to no smearing, with no zero-point, thermal or entropy terms and no spin–orbit coupling. They hold for this slab and coverage, and the slab's size wasn't varied for this case."], "reacting_bonds": {"mechanism_searched": "The molecule's Cl is drawn towards Mo, but may end elsewhere. Its H is drawn towards S, but may end elsewhere.", "site_and_mechanism": "over two atoms that aren't bonded", "bonds_to_break": ["Cl48–H49"], "pairs_that_the_search_drew_together": ["Mo20–Cl48", "S44–H49"]}, "outcome": "One saddle was found on the path.", "values": [{"quantity": "barrier", "definition": "The energy of the saddle less that of the path's start.", "eV": {"r²SCAN+rVV10": 0.7, "HSE06-D3(BJ)": 0.78, "rev-vdW-DF2": 0.64, "RPBE": 1.01}, "agreement": "The slab's 3 methods with dispersion span 0.14 eV, or 20% of r²SCAN+rVV10's value.", "zero_point_term_to_add_eV": {"r²SCAN+rVV10": -0.11}}, {"quantity": "saddle's energy from the gas", "definition": "The energy of the saddle less that of the reactants apart. It's negative where the saddle lies below the gas's level.", "eV": {"r²SCAN+rVV10": 0.46, "HSE06-D3(BJ)": 0.44, "rev-vdW-DF2": 0.41, "RPBE": 1.12}, "agreement": "The slab's 3 methods with dispersion agree on the sign, and span 0.05 eV, or 11% of r²SCAN+rVV10's value. RPBE, without dispersion, has the same sign as r²SCAN+rVV10.", "zero_point_term_to_add_eV": {"r²SCAN+rVV10": -0.08}}, {"quantity": "reverse barrier", "definition": "The energy of the saddle less that of the path's end.", "eV": {"r²SCAN+rVV10": 0.52, "HSE06-D3(BJ)": 0.69, "rev-vdW-DF2": 0.52, "RPBE": 0.35}, "agreement": "The slab's 3 methods with dispersion span 0.17 eV, or 33% of r²SCAN+rVV10's value.", "zero_point_term_to_add_eV": {"r²SCAN+rVV10": -0.13}}, {"quantity": "largest rise", "definition": "Each method's own largest rise from one state to a later one, between the reactants and the products, among the states that it calculated. In r²SCAN+rVV10 it's from the path's start to the saddle.", "eV": {"r²SCAN+rVV10": 0.7, "HSE06-D3(BJ)": 0.78, "rev-vdW-DF2": 0.64, "RPBE": 1.12}, "agreement": "The slab's 3 methods with dispersion span 0.14 eV, or 20% of r²SCAN+rVV10's value.", "zero_point_term_to_add_eV": {"r²SCAN+rVV10": -0.11}}, {"quantity": "adsorption energy", "definition": "The energy of the path's start less that of the reactants apart. It's negative where the gas binds, before it reacts. Only places near the reacting sites were searched.", "eV": {"r²SCAN+rVV10": -0.24, "HSE06-D3(BJ)": -0.34, "rev-vdW-DF2": -0.23, "RPBE": 0.11}, "agreement": "The slab's 3 methods with dispersion agree on the sign, and span 0.11 eV, or 46% of r²SCAN+rVV10's value. RPBE, without dispersion, has the opposite sign to r²SCAN+rVV10.", "zero_point_term_to_add_eV": {"r²SCAN+rVV10": 0.03}}, {"quantity": "reaction energy", "definition": "The energy of the path's end less that of the reactants apart. It's negative where the step releases energy. The product is the minimum in which this path ends, and may not be the lowest.", "eV": {"r²SCAN+rVV10": -0.07, "HSE06-D3(BJ)": -0.25, "rev-vdW-DF2": -0.1, "RPBE": 0.77}, "agreement": "The slab's 3 methods with dispersion agree on the sign, and span 0.18 eV. RPBE, without dispersion, has the opposite sign to r²SCAN+rVV10.", "zero_point_term_to_add_eV": {"r²SCAN+rVV10": 0.06}}], "rate_constants": {"about": "log₁₀ of rates in s⁻¹ over one saddle at one site, by harmonic transition-state theory. Each takes its method's energies, and r²SCAN+rVV10's quantum vibrations of the atoms that the zero-point terms cover, with those under 50 cm⁻¹ raised to that. The spread is that of the methods with dispersion. It isn't the whole error, since tunnelling, other paths, anharmonic motion and the other atoms' entropy are left out. None is given where a barrier is too low for the theory, or from a molecule that the method binds by under 3kT. They haven't been checked against measurements, and aren't rates of growth or etching.", "tables": [{"of": "From the gas over the saddle. It's for a free site and an ideal gas at 1 Torr, and holds while adsorbed molecules mostly desorb again. None is given where they would mostly fill the site.", "rates": [{"celsius": 25, "log10_per_second": {"r²SCAN+rVV10": -3.7, "HSE06-D3(BJ)": -3.4, "rev-vdW-DF2": -3.0, "RPBE": -14.9}, "spread_in_decades": 0.7}, {"celsius": 250, "log10_per_second": {"r²SCAN+rVV10": -0.9, "HSE06-D3(BJ)": -0.7, "rev-vdW-DF2": -0.4, "RPBE": -7.2}, "spread_in_decades": 0.5}, {"celsius": 600, "log10_per_second": {"r²SCAN+rVV10": 0.8, "HSE06-D3(BJ)": 0.9, "rev-vdW-DF2": 1.1, "RPBE": -3.0}, "spread_in_decades": 0.3}]}, {"of": "From the path's start over the saddle. The molecule can desorb instead, so this doesn't rank gases by how readily they react.", "rates": [{"celsius": 25, "log10_per_second": {"r²SCAN+rVV10": 1.6, "HSE06-D3(BJ)": 0.3, "rev-vdW-DF2": 2.6, "RPBE": null}, "spread_in_decades": 2.3}, {"celsius": 250, "log10_per_second": {"r²SCAN+rVV10": 5.9, "HSE06-D3(BJ)": 5.2, "rev-vdW-DF2": 6.5, "RPBE": null}, "spread_in_decades": 1.3}, {"celsius": 600, "log10_per_second": {"r²SCAN+rVV10": null, "HSE06-D3(BJ)": 7.8, "rev-vdW-DF2": null, "RPBE": null}}]}, {"of": "Backwards from the path's end over the saddle.", "rates": [{"celsius": 25, "log10_per_second": {"r²SCAN+rVV10": 6.4, "HSE06-D3(BJ)": 3.6, "rev-vdW-DF2": 6.6, "RPBE": 9.3}, "spread_in_decades": 3.0}, {"celsius": 250, "log10_per_second": {"r²SCAN+rVV10": 9.6, "HSE06-D3(BJ)": 8.0, "rev-vdW-DF2": 9.7, "RPBE": 11.2}, "spread_in_decades": 1.7}, {"celsius": 600, "log10_per_second": {"r²SCAN+rVV10": 11.4, "HSE06-D3(BJ)": 10.4, "rev-vdW-DF2": 11.4, "RPBE": 12.4}, "spread_in_decades": 1.0}]}]}, "notes": ["A separate search over sites and conformers found no product of this equation alone that lies more than 0.05 eV below this path's."], "states": {"about": "All of these are r²SCAN+rVV10's, unless a key names another method. An atom's number is its place in the cell, and a bonded neighbour is any atom within about 1.3 times the sum of the covalent radii, which at a saddle can be a mere contact. Energies count from the surface before the step, with any arriving gas far away. An imaginary wavenumber is from DFT's curvature along a direction that the optimiser's model gave, so its size is a lower limit. Stiff vibrations are the harmonic ones above 1300 cm⁻¹, of the atoms around the reacting bonds alone. A slab's gap and edges are those of the whole thin slab at its k-points, surface states and underside included, so they aren't the material's own. Those points omit Γ, so they can overstate even the slab's gap, and serve only to compare states. Where a molecule has no bound empty level, its LUMO is a state of its box. The dipole is the whole cell's, and is positive where its positive end is on top.", "in_order": [{"state": "the surface before the step", "is": "a minimum", "bonded_neighbours_Å": {"Mo20": "S16 2.37, S4 2.39, S1 2.39, S36 2.39, S33 2.39", "S44": "Mo27 2.39, Mo32 2.39, Mo28 2.43"}, "bader_charges_e": {"Mo20": 1.16, "S44": -0.68}, "gap_eV": {"r²SCAN+rVV10": 1.22, "HSE06-D3(BJ)": 1.68}, "band_edges_from_the_vacuum_eV": {"r²SCAN+rVV10": {"highest_filled": -6.06, "lowest_empty": -4.84}, "HSE06-D3(BJ)": {"highest_filled": -6.29, "lowest_empty": -4.61}}, "dipole_e_Å": 0.0}, {"state": "the arriving gas", "is": "a molecule of HCl", "lengths_Å": {"Cl48–H49": 1.28}, "stiff_vibrations_per_cm": [2972], "bonded_neighbours_Å": {"Cl48": "H49 1.28", "H49": "Cl48 1.28"}, "bader_charges_e": {"Cl48": -0.29, "H49": 0.29}, "homo_lumo_gap_eV": {"r²SCAN+rVV10": 7.77, "HSE06-D3(BJ)": 8.29}}, {"state": "the path's start", "is": "a minimum", "energy_eV": -0.24, "lengths_Å": {"Cl48–H49": 1.29, "Mo20–Cl48": 4.4, "S44–H49": 3.29}, "stiff_vibrations_per_cm": [2752], "bonded_neighbours_Å": {"Mo20": "S16 2.37, S1 2.39, S4 2.39, S36 2.39, S33 2.39", "S44": "Mo27 2.39, Mo32 2.39, Mo28 2.43", "Cl48": "H49 1.29", "H49": "Cl48 1.29"}, "bader_charges_e": {"Mo20": 1.15, "S44": -0.68, "Cl48": -0.32, "H49": 0.27, "sum over the atoms from the gas": -0.05}, "gap_eV": {"r²SCAN+rVV10": 1.22, "HSE06-D3(BJ)": 1.69}, "dipole_e_Å": -0.16}, {"state": "the saddle", "is": "a saddle", "energy_eV": 0.46, "lengths_Å": {"Cl48–H49": 1.64, "Mo20–Cl48": 3.55, "S44–H49": 3.13}, "imaginary_wavenumber_per_cm": 886, "bonded_neighbours_Å": {"Mo20": "S16 2.36, S1 2.37, S33 2.39, S4 2.40, S36 2.41", "S44": "Mo27 2.39, Mo32 2.41, Mo28 2.42", "Cl48": "H49 1.64", "H49": "Cl48 1.64"}, "bader_charges_e": {"Mo20": 1.25, "S44": -0.66, "Cl48": -0.46, "H49": -0.09, "sum over the atoms from the gas": -0.55}, "gap_eV": {"r²SCAN+rVV10": 1.06, "HSE06-D3(BJ)": 1.49}, "dipole_e_Å": -0.2}, {"state": "the path's end", "is": "a minimum", "energy_eV": -0.07, "lengths_Å": {"Cl48–H49": 2.16, "Mo20–Cl48": 3.35, "S44–H49": 3.3}, "stiff_vibrations_per_cm": [1395], "bonded_neighbours_Å": {"Mo20": "H49 1.82, S1 2.36, S16 2.36, S33 2.37, S4 2.42, S36 2.42", "S44": "Mo27 2.40, Mo28 2.41, Mo32 2.42", "Cl48": "Mo31 2.60", "H49": "Mo20 1.82, Mo32 1.82"}, "bader_charges_e": {"Mo20": 1.34, "S44": -0.67, "Cl48": -0.52, "H49": -0.3, "sum over the atoms from the gas": -0.83}, "gap_eV": {"r²SCAN+rVV10": 1.27, "HSE06-D3(BJ)": 1.77}, "dipole_e_Å": -0.12, "other_bonds_since_the_reactants": "Mo20–H49, Mo31–Cl48 and Mo32–H49 formed"}]}, "structures": {"about": "Positions in Å of the reacting groups and the atoms that hold them, with the vacuum along +z. The minima and saddles are r²SCAN+rVV10's. The slab is periodic in its plane, so two bonded atoms may be printed a cell apart.", "the path's start": "S1 -4.76 11.91 6.05; S4 -3.20 9.20 6.05; S16 -6.36 9.18 6.01; Mo20 -4.82 10.07 7.57; Mo27 -9.51 7.36 7.61; Mo28 -11.11 10.09 7.64; Mo31 -6.36 7.40 7.57; Mo32 -7.90 10.07 7.57; S33 -4.82 11.86 9.16; S36 -3.27 9.17 9.16; S44 -9.45 9.17 9.16; Cl48 -6.36 9.18 11.60; H49 -6.37 9.18 10.31", "the saddle": "S1 -4.76 11.91 6.05; S4 -3.20 9.18 6.08; S16 -6.36 9.14 6.08; Mo20 -4.82 10.10 7.59; Mo27 -9.50 7.35 7.65; Mo28 -11.11 10.08 7.64; Mo31 -6.36 7.38 7.73; Mo32 -7.90 10.10 7.59; S33 -4.81 11.89 9.18; S36 -3.25 9.19 9.18; S44 -9.47 9.19 9.18; Cl48 -6.36 8.84 10.53; H49 -6.36 9.40 8.99", "the path's end": "S1 -4.76 11.91 6.05; S4 -3.21 9.15 6.11; S16 -6.36 9.10 6.18; Mo20 -4.81 10.15 7.62; Mo27 -9.52 7.33 7.70; Mo28 -11.12 10.07 7.65; Mo31 -6.36 7.31 7.84; Mo32 -7.91 10.15 7.62; S33 -4.80 11.92 9.20; S36 -3.24 9.19 9.20; S44 -9.49 9.19 9.20; Cl48 -6.36 8.55 10.12; H49 -6.36 10.06 8.58"}, "run_times": ["search for the step's paths with the learned potential PET-MAD and D3(BJ) (49 atoms): 450 s on 16 vCPUs (AMD EPYC).", "starts for a second search with the learned potential PET-MAD and D3(BJ) (49 atoms): 94 s on 8 vCPUs (AMD EPYC).", "searches for saddles and their ends with a learned potential, and not DFT (49 atoms): 16 s on one shared H100.", "single points on a second search's paths with the learned potential PET-MAD and D3(BJ) (49 atoms): 31 s on 4 vCPUs (AMD EPYC).", "r²SCAN+rVV10 relaxation, with the learned potential PET-MAD choosing the steps, 6 runs (47 to 49 atoms): 31 to 487 s each on 16 vCPUs (AMD EPYC, Intel Xeon).", "r²SCAN+rVV10 single point, with a search for lower electronic states, 9 runs (47 to 49 atoms): 140 to 614 s each on 16 vCPUs (AMD EPYC, Intel Xeon).", "r²SCAN+rVV10 relaxation of a molecule in the DFT code, with the learned potential PET-MAD choosing the steps (2 atoms): 11 s on 8 vCPUs (AMD EPYC).", "r²SCAN+rVV10 single point of a molecule in the DFT code, with a search for lower electronic states (2 atoms): 14 s on 8 vCPUs (AMD EPYC).", "r²SCAN+rVV10 search for saddles and their ends in the DFT code, with the learned potential PET-MAD choosing the steps (49 atoms): 937 s on 16 vCPUs (AMD EPYC).", "search for the lowest product with the learned potential PET-MAD and D3(BJ) (49 atoms): 110 s on 16 vCPUs (Intel Xeon).", "rev-vdW-DF2 single point of a molecule in the DFT code, with a search for lower electronic states (2 atoms): 8 s on 8 vCPUs (AMD EPYC).", "RPBE single point of a molecule in the DFT code, with a search for lower electronic states (2 atoms): 5 s on 8 vCPUs (AMD EPYC).", "HSE06-D3(BJ) single point of a molecule in the DFT code, with a search for lower electronic states (2 atoms): 11 s on 8 vCPUs (AMD EPYC).", "rev-vdW-DF2 single point, with a search for lower electronic states (47 atoms): 37 s on 16 vCPUs (AMD EPYC).", "RPBE single point, with a search for lower electronic states (47 atoms): 63 s on 16 vCPUs (AMD EPYC).", "HSE06-D3(BJ) single point, with a search for lower electronic states (47 atoms): 20 s on one H100.", "rev-vdW-DF2 single points on 3 structures in the DFT code, with a search for lower electronic states (49 atoms): 157 s on 16 vCPUs (AMD EPYC).", "RPBE single points on 3 structures in the DFT code, with a search for lower electronic states (49 atoms): 201 s on 16 vCPUs (AMD EPYC).", "HSE06-D3(BJ) single points on 3 structures in the DFT code, with a search for lower electronic states (49 atoms): 59 s on one H200.", "r²SCAN+rVV10 force constants by finite differences in the DFT code, 4 runs (47 to 49 atoms): 400 to 575 s each on 16 vCPUs (AMD EPYC).", "r²SCAN+rVV10 force constants by finite differences in the DFT code (2 atoms): 21 s on 8 vCPUs (AMD EPYC)."]}